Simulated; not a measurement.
{"formula": "HfB2", "space_group": "P6/mmm", "property": "relaxed structure and ground state", "method": {"name": "BLYP", "program": "dft", "in_general": "The crystal is relaxed with density functional theory in a plane-wave PAW code, using BLYP, a GGA functional, with spin. DFT starts from a learned potential's guess (PET-MAD or PET-OMat) where that lies near the starting structure, and from the starting structure too where the guess goes far. A few collinear magnetic orders are tried wherever a moment survives, and the relaxation keeps the starting symmetry unless such an order lowers it. All this is at 0 K, for perfectly ordered crystals, without zero-point energy, spin–orbit coupling, a Hubbard U or long-range dispersion forces."}, "structure": {"cell": {"a": 3.158, "c": 3.554}, "sites": [["Hf", "1a", 0, 0, 0], ["B", "2d", "1/3", "2/3", 0.5]], "relaxed_in": "BLYP", "starting_structure": "a measured one from the Crystallography Open Database", "before_relaxation": {"space_group": "P6/mmm", "cell": {"a": 3.14, "c": 3.48}, "sites": [["Hf", "1a", 0, 0, 0], ["B", "2d", "1/3", "2/3", 0.5]]}}, "values": {"volume_Å3_per_atom": 10.23, "density_g_per_cm3": 10.82, "formation_energy_eV_per_atom": -0.873, "band_gap_eV": 0.0, "magnetic_order": "none"}, "measured": ["Measured at an unlisted temperature: a = 3.140 Å and c = 3.480 Å (Holleck, Journal of Nuclear Materials, 1967; COD 1510711). The relaxed volume is 3.3% larger."], "notes_on_the_results": {"notes": ["Relaxed HfB₂: space group P6/mmm, 3 atoms in the primitive cell, 10.23 Å³ per atom, 10.82 g/cm³", "Neighbours: Hf has 12 B at 2.55 Å and 8 Hf (6 at 3.16 and 2 at 3.55 Å). B has 3 B at 1.82 Å and 6 Hf at 2.55 Å.", "Formation energy: −0.873 eV per atom, from hcp Hf (space group P6_3/mmc) and α-rhombohedral B (space group R-3m).", "Magnetism: no moments. No lower state came from starting with parallel spins.", "Band gap (BLYP): none, so it is a metal. Its electrons could fill whole bands, but these overlap the next by at least 1.09 eV. The density of states at the Fermi level, averaged over about 0.1 eV, is 0.10 per eV per atom."]}, "run_times": {"this_calculation": ["BLYP single point, 4 runs (3 atoms): from 2 s (448 k-points, spin-polarised) to 4 s (1,210 k-points, spin-polarised, light settings) on 4 vCPUs (AMD EPYC), summing to 10 s.", "BLYP relaxation, 2 runs (3 atoms): 6 s (1,584 k-points, 5 steps) and 25 s (8,379 k-points, 6 steps) on 4 vCPUs.", "BLYP single point with band energies (3 atoms, 1,617 k-points, bands at 500 k-points): 3 s on 4 vCPUs (AMD EPYC).", "Together these used 2.9 vCPU-minutes."]}}